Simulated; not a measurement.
{"formula": "Cr3V(PO4)6", "space_group": "P1", "property": "band gap", "method": {"name": "HSE06, without phonons or spin–orbit coupling", "program": "dft", "known_error": "In our tests on 44 magnetic insulators of 3d metals, HSE06 missed the measured gap, mostly an edge of absorption, by 0.7 eV on average, and was usually too wide."}, "notes": ["The least direct gap is taken within one spin.", "HSE06's band edges were sought on its k-mesh, at points where the ground state's bands lie at or near their edges, and where its own levels pointed to a narrower gap. So a place that symmetry doesn't fix is usually taken from those bands, and is only rough.", "HSE06 can hold up moments and open a false gap in a compound that is really a metal, as many with one d electron or a mixed valence are.", "Coordinates of k are in the reciprocal axes of the conventional cell.", "The remaining notes are on the crystal's structure and ground state.", "r²SCAN+U can choose the wrong magnetic order, or give one to a crystal that really has none.", "With a U, an order of the d orbitals can distort a crystal far more than it really does."], "caution": "The crystal's structure or ground state is in some doubt; see the notes after the results.", "structure": {"cell": {"a": 8.207, "b": 8.228, "c": 8.561, "alpha": 61.3, "beta": 89.78, "gamma": 60.1}, "sites": [["Cr", "1a", 0, 0, 0], ["Cr", "1a", 0.2204, 0.5629, 0.6509], ["Cr", "1a", 0.717, 0.5733, 0.1379], ["V", "1a", 0.4931, 0.0106, 0.4843], ["P", "1a", 0.1074, 0.5078, 0.3139], ["P", "1a", 0.328, 0.7803, 0.8225], ["P", "1a", 0.3857, 0.7873, 0.3171], ["P", "1a", 0.6048, 0.0683, 0.8219], ["P", "1a", 0.8279, 0.0641, 0.3177], ["P", "1a", 0.8888, 0.5069, 0.8222], ["O", "1a", 0.09, 0.4586, 0.7913], ["O", "1a", 0.1205, 0.6832, 0.1479], ["O", "1a", 0.1675, 0.483, 0.4955], ["O", "1a", 0.1765, 0.9514, 0.8623], ["O", "1a", 0.1881, 0.9675, 0.1628], ["O", "1a", 0.2576, 0.6475, 0.8074], ["O", "1a", 0.2588, 0.2816, 0.3364], ["O", "1a", 0.3527, 0.9137, 0.6347], ["O", "1a", 0.3547, 0.6605, 0.5054], ["O", "1a", 0.4541, 0.287, 0.8086], ["O", "1a", 0.4604, 0.9155, 0.3409], ["O", "1a", 0.5279, 0.6113, 0.9755], ["O", "1a", 0.5399, 0.6128, 0.2867], ["O", "1a", 0.5439, 0.0897, 0.6403], ["O", "1a", 0.5941, 0.8868, 0.9871], ["O", "1a", 0.6234, 0.1157, 0.34], ["O", "1a", 0.7262, 0.7222, 0.6412], ["O", "1a", 0.8069, 0.0298, 0.8454], ["O", "1a", 0.8366, 0.2613, 0.2746], ["O", "1a", 0.8431, 0.024, 0.1593], ["O", "1a", 0.875, 0.3159, 0.8546], ["O", "1a", 0.8851, 0.5372, 0.9836], ["O", "1a", 0.9021, 0.5493, 0.2887], ["O", "1a", 0.9845, 0.8568, 0.5025]], "relaxed_in": "r²SCAN+U (U = 1 eV on Cr and 1 eV on V)", "starting_structure": "a calculated one from the Materials Project"}, "values": {"band_gap_eV": 1.27, "gap_type": "indirect, but nearly direct", "valence_top_at": "zone-boundary point k = (0, 0.5, 0)", "conduction_bottom_at": "near k = (0.49, 0.24, −0.02)", "least_direct_gap_eV": 1.28, "least_direct_gap_at": "near k = (0.4, 0.55, 0.58)", "sizes_of_the_largest_moments_within_atomic_spheres_μB": {"Cr": 1.71}}, "ground_state": {"method": "r²SCAN+U", "program": "dft", "energy_above_hull_meV_per_atom": 61, "band_gap_eV": 0.17, "magnetic_order": "ferromagnetic"}, "notes_on_the_results": {"notes": ["Both edges belong to the majority spin.", "The remaining notes are on the crystal's structure and ground state.", "The crystal's relaxation began in space group R3 with 34 atoms in the primitive cell, and didn't keep that symmetry."]}, "run_times": {"this_property": ["HSE06 single point with band energies, 3 runs (34 atoms, 3×3×3 k-mesh, spin-polarised): from 3.9 min (bands at 7 k-points) to 5.1 min (bands at 15 k-points) on 16 vCPUs (AMD EPYC), summing to 14 min."]}}